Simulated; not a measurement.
{"formula": "GdSi", "space_group": "Pnma", "property": "optical response and colour of a metal", "method": {"name": "r²SCAN", "program": "dft", "known_error": "In our tests on 21 metals, its reflectance near 633 nm missed the measured one by 4 percentage points in the median, but by 19 to 28 in copper, TiN and AuAl₂, and in an earlier test by 38 in VN."}, "notes": ["The spectrum is that of independent particles, without local fields or spin–orbit coupling. The free electrons' damping isn't calculated, but taken as 0.1 eV. The transitions between bands are smeared by 0.1 eV, and their lifetimes, which would smooth peaks and dips, are left out.", "A reflectance is a flat surface's at normal incidence, and the colour is that of its mirror reflection in daylight. They and ε are means over polarisations. The film is free-standing and has that mean ε, and the sunlight is AM1.5G. The sphere is far smaller than the wavelength, and a value for a range is a mean over photon energy. The dip is the lowest clear local minimum from 390 to 750 nm, and its place is only rough.", "The lowest plasmon is taken as the first energy at which ε₁ rises through zero with an ε₂ under 2, or under 5 if that zero is sharp. The strongest peak of energy loss can lie far higher. Over 8 eV ε₁ often grazes zero, so the plasmon can be many eV wide, and another zero could have counted. Its energy hasn't been tested against measurement.", "The remaining notes are on the crystal's structure and ground state.", "A real form can lie above another if it is made at high pressure or temperature. DFT can also misrank two forms, as r²SCAN puts rutile above anatase, and hcp Co above bcc.", "r²SCAN can choose the wrong magnetic order in a metal."], "caution": "Some of these results are doubtful; see the notes after them.", "structure": {"cell": {"a": 8.016, "b": 3.869, "c": 5.76}, "sites": [["Gd", "4c", 0.1788, 0.25, 0.1143], ["Si", "4c", 0.037, 0.25, 0.6248]], "relaxed_in": "r²SCAN", "starting_structure": "a measured one from the Crystallography Open Database"}, "values": {"unscreened_plasma_energy_of_free_electrons_eV": 1.93, "polarisation_of_plasmon_and_onset": "along b", "lowest_plasmon_eV": 14.92, "interband_onset_eV": null, "reflectance_percent": {"450 nm": 44, "550 nm": 42, "633 nm": 43, "650 nm": 43}, "permittivity_at_633_nm": {"ε1": 6.0, "ε2": 14}, "dip_in_reflectance": {"wavelength_nm": 570, "reflectance_percent": 42}, "interband_ε2": {"0.5 eV": 48, "0.75 eV": 26, "1 eV": 21, "1.25 eV": 17, "1.5 eV": 17, "2 eV": 14, "3 eV": 13, "5 eV": 9.4}, "colour_CIELAB": {"L*": 71, "a*": 0, "b*": -1, "C*": 1}, "sunlight_absorbed_by_an_opaque_piece_percent": 53, "daylight_through_a_10_nm_film_percent": 31, "width_of_hyperbolic_range_eV": null, "absorption_of_a_small_sphere_in_water_um2_per_um3": {"400 to 700 nm": 13, "700 to 1350 nm": 5.8}, "mean_interband_ε2_from_800_to_2500_nm": 23}, "ground_state": {"method": "r²SCAN", "program": "dft", "energy_above_hull_meV_per_atom": 13, "magnetic_order": "antiferromagnetic", "kind_of_order_is_decided_in_this_method": false}, "notes_on_the_results": {"notes": ["The free electrons' plasma energy is 1.93 eV (1.5 along a, 2.4 along b and 1.8 along c). The plasmon is given for light polarised along b, where the crystal conducts best. That polarisation's ε₁ first rises through zero at 1.09 eV, but with an ε₂ of 21 that is too damped to count as a plasmon. The lowest zero that is sharp, or has little loss, is the plasmon at 14.92 eV.", "For light polarised along b, the ε₂ of the transitions between bands is already over 1 at 0.3 eV, the lowest energy that is looked at, so no onset is given. A clear window, in which it stays under 1 just above the plasmon, is looked for only where the plasmon lies under 5 eV.", "The absorption of a small sphere of it in water has no strong, clear peak between 0.5 and 5 eV, but rises to 50 μm² per μm³ by 5 eV. The sphere's plasmon needs ε₁ near −3.5 and a small ε₂.", "From 3.50 eV to 5.62 eV, ε₁ is negative for one polarisation and positive for another, and that is the widest of several such stretches. But to count as hyperbolic it has to be larger in size than ε₂ in both, and no such range is 0.05 eV wide. Within that stretch it comes nearest at 3.92 eV, where ε is 2.7 + 11i along a, −2.1 + 11i along b and 1.1 + 12i along c.", "These are the figures of the magnetic order that is given, and can change much with that order. The plasma energy and colour can be far off if the moments are false. Its magnetic order, with its orbitals, has less symmetry than the structure, and so adds to any difference between polarisations. Domains, or warmth, would average that part out. r²SCAN misplaces the f levels of Gd, so the transitions from or to them are unreliable.", "The order of its spins splits polarisations that the structure makes alike, so its contrast between polarisations and any hyperbolic range may owe something to that order, and aren't given as values.", "The remaining notes are on the crystal's structure and ground state.", "The crystal lies 13 meV per atom above another structure of this formula, one built by analogy with a form of YSi, in space group Cmcm.", "The magnetic order is undecided, since the lowest states are too close to rank with confidence."]}, "run_times": {"this_property": ["r²SCAN single point with independent-particle optics (16 atoms, 280 k-points, 197 empty bands, spin-polarised): 2.8 h on 16 vCPUs (AMD EPYC)."]}}